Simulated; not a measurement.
{"material": "amorphous Sb₁₈Ge₁₄Se₆₈", "family": "selector and phase-change alloys", "design": {"base": "Se", "second": "Ge", "second_percent": 14, "third": "Sb", "third_percent": 18, "fourth": null, "fourth_percent": 0}, "nominal_atomic_percent": {"Ge": 14.0, "Sb": 18.0, "Se": 68.0}, "method": "One cell of this glass, which learned potentials quenched from the melt and DFT then relaxed. One cell's values scatter about the glass's. The melts were cooled under a load, which was chosen to bring six trial glasses near their measured densities. So fast a quench leaves more disorder than a real glass has, and the composition may really crystallise or unmix. VASP then calculated the cells in r²SCAN+rVV10 at one k-point, without spin. A cell counts as relaxed if no force is over 0.15 eV/Å. A learned potential proposes how the ions follow a strain or a field, and directions in which it slides are pinned. That can leave one cell's modulus a fifth too high. The moduli are Voigt's averages, an upper bound. Neighbours are counted within 0.4 Å of the sum of their covalent radii but not across four-membered rings, and their means are over the atoms. The mean bond length averages each kind of bond's median. The formation energy is from the elements' crystals and molecules, whose runs had their own cutoff and k-meshes, with no correction. The electrons' responses are plain r²SCAN's. The spectrum is of independent electrons on a finer mesh, with the empty bands raised by HSE06's shift. Tauc's line is fitted where α is 100,000 to 400,000 per cm. The index is at 1550 nm, from that spectrum alone. The index leaves out the defects' absorption, below the Tauc gap or under 0.25 eV in r²SCAN. A nearly gapless cell's index can be a fifth from the others'.", "check_against_measurements": {"summary": "Against measurements on chalcogenide films and glasses, this method's mean error, and its root-mean-square error in a change, were: density 3% low and 4% (32 cases, and 1 with no value); Young's modulus 14% low and 20% (32 cases); index 7% high and 11% (18 cases); dielectric constant κ 4% high and 24% (8 cases, and 2 with no value); Tauc gap 22% low and 29% (27 cases). Over amorphous materials of all sorts, they were 1% high and 2% for 50 bond lengths, and 1% high and 13% for 53 coordination numbers. Between like materials the Tauc gap did no better than predicting no change. There were too few cases to judge dielectric constant κ. No formation energy or thermal conductivity was compared.", "properties": {"density": {"bar": "met", "least_change_taken_as_resolved": "10%"}, "Young's modulus": {"bar": "missed, with an error in a change of 20%, against a bar of 13% and 44% for predicting no change", "least_change_taken_as_resolved": "22%"}, "refractive index": {"bar": "missed, with an error in a change of 11%, against a bar of 3.5% and 22% for predicting no change", "least_change_taken_as_resolved": "13%"}, "mean bond length": {"bar": "missed, with an error in a change of 2.7% among films, against a bar of 2% and 22% for predicting no change", "least_change_taken_as_resolved": "4%"}, "mean coordination number": {"bar": "missed, with an error in a change of 13% (15% among films), against a bar of 10% and 69% for predicting no change", "least_change_taken_as_resolved": "17%"}}, "failed": {"Tauc gap, between like materials": "an error in a change of 29%, against a bar of 9% and 24% for predicting no change"}}, "atoms_in_the_cell": {"Ge": 14, "Sb": 18, "Se": 68}, "density_g_per_cm3": 4.829, "youngs_modulus_gpa": 19.84, "mean_coordination": 2.52, "mean_bond_length_angstrom": 2.498, "formation_energy_ev_per_atom": -0.166, "refractive_index": 2.946, "tauc_gap_ev": 1.492, "bulk_modulus_gpa": 15.441, "shear_modulus_gpa": 7.715, "hse06_gap_between_levels_at_gamma_ev": 0.47, "failures": ["It gave no response to a field. Its gap in r²SCAN is under 0.25 eV, which is too narrow for a finite field."], "structure_from_the_learned_potential": {"cubic_cell_side_angstrom": 14.417, "positions_angstrom": {"Ge": [[10.467, 3.46, 6.603], [12.42, 12.616, 8.347], [2.618, 1.928, 0.716], [5.327, 9.067, 8.423], [2.495, 7.099, 7.161], [6.806, 11.129, 2.005], [13.864, 7.562, 3.509], [0.105, 7.037, 14.148], [1.636, 3.748, 8.737], [12.14, 9.023, 7.834], [9.241, 4.01, 0.581], [7.225, 11.304, 10.596], [12.219, 5.484, 2.181], [8.376, 13.274, 3.585]], "Sb": [[10.227, 6.226, 9.353], [3.209, 4.17, 3.686], [3.68, 13.332, 2.714], [13.159, 2.007, 8.267], [13.318, 10.494, 0.236], [11.355, 9.005, 11.93], [1.374, 11.375, 7.745], [7.427, 5.73, 6.716], [11.076, 13.421, 1.184], [3.914, 2.231, 11.453], [4.64, 13.164, 9.688], [0.701, 13.454, 13.521], [9.568, 13.876, 9.679], [3.07, 7.862, 12.024], [4.907, 8.377, 0.592], [6.901, 1.299, 13.428], [14.245, 13.739, 3.196], [7.522, 1.18, 6.911]], "Se": [[12.699, 12.401, 12.959], [1.782, 4.92, 6.64], [5.706, 1.18, 9.889], [13.366, 6.981, 8.248], [12.77, 5.47, 14.307], [7.692, 5.731, 9.34], [3.523, 10.225, 9.357], [8.636, 10.9, 3.515], [3.688, 0.156, 14.095], [5.247, 2.473, 6.726], [9.395, 11.826, 11.384], [2.057, 5.94, 13.497], [5.59, 12.226, 11.993], [13.098, 0.633, 1.234], [14.031, 13.28, 6.763], [6.805, 5.139, 3.523], [10.334, 2.783, 8.822], [12.148, 14.037, 10.241], [0.761, 8.32, 1.683], [5.174, 2.574, 4.345], [1.232, 13.158, 9.737], [12.036, 9.863, 5.655], [10.733, 3.683, 2.423], [12.395, 11.613, 2.557], [6.876, 12.409, 8.519], [9.993, 8.785, 8.752], [5.427, 7.075, 12.794], [4.045, 3.756, 1.25], [5.884, 3.525, 12.583], [5.948, 9.61, 6.177], [14.135, 5.197, 3.58], [7.017, 8.968, 10.112], [1.77, 1.345, 2.893], [1.49, 11.979, 2.257], [13.926, 4.064, 9.74], [4.64, 6.783, 8.243], [12.675, 3.048, 5.884], [0.834, 2.763, 13.71], [11.537, 7.568, 3.09], [4.748, 6.314, 3.901], [2.922, 14.008, 5.2], [10.115, 6.755, 11.987], [3.027, 9.751, 13.82], [7.84, 8.258, 6.001], [7.668, 2.382, 1.264], [1.472, 1.62, 7.821], [3.447, 4.432, 10.085], [4.685, 10.786, 2.978], [10.059, 3.546, 12.781], [0.026, 9.06, 5.267], [10.354, 0.073, 3.508], [2.603, 8.355, 5.205], [9.453, 1.285, 12.624], [14.028, 8.538, 12.356], [8.14, 6.871, 2.664], [0.498, 1.169, 12.032], [1.902, 11.963, 11.679], [13.179, 10.582, 9.341], [7.026, 9.799, 0.078], [1.025, 7.882, 8.925], [8.8, 2.555, 5.16], [7.175, 13.426, 1.505], [8.446, 6.271, 0.399], [10.062, 5.799, 6.23], [10.236, 12.601, 7.464], [3.609, 12.348, 6.684], [10.97, 9.403, 0.052], [6.733, 13.763, 5.214]]}}, "structure_relaxed_by_dft": {"cubic_cell_side_angstrom": 14.341, "positions_angstrom": {"Ge": [[10.461, 3.336, 6.66], [12.387, 12.521, 8.443], [2.531, 1.967, 0.691], [5.381, 8.935, 8.231], [2.497, 7.045, 6.869], [6.74, 11.071, 1.942], [13.636, 7.809, 3.615], [14.331, 7.024, 14.092], [1.659, 3.799, 8.746], [12.098, 9.02, 7.781], [9.291, 4.042, 0.636], [7.038, 11.077, 10.594], [12.133, 5.57, 2.323], [8.295, 13.191, 3.567]], "Sb": [[10.137, 6.11, 9.342], [3.311, 4.265, 3.639], [3.71, 13.354, 2.716], [13.194, 1.938, 8.377], [13.171, 10.438, 0.287], [11.253, 8.906, 11.837], [1.399, 11.336, 7.71], [7.424, 5.612, 6.578], [10.92, 13.295, 1.132], [3.869, 2.202, 11.445], [4.615, 13.02, 9.365], [0.656, 13.393, 13.448], [9.242, 13.66, 9.77], [3.033, 7.447, 12.059], [4.9, 8.268, 0.6], [6.967, 1.27, 13.43], [14.128, 13.88, 3.108], [7.473, 1.165, 6.932]], "Se": [[12.589, 12.436, 12.261], [1.835, 4.787, 6.564], [5.533, 1.103, 9.704], [13.344, 6.998, 7.887], [12.543, 5.542, 14.333], [7.62, 5.647, 9.254], [3.605, 10.173, 9.176], [8.551, 10.812, 3.487], [3.414, 0.014, 14.071], [5.18, 2.406, 6.733], [9.11, 11.701, 11.576], [2.054, 5.918, 14.018], [5.281, 12.172, 11.786], [12.961, 0.588, 0.988], [13.928, 13.276, 6.855], [6.887, 5.179, 3.524], [10.248, 2.673, 8.877], [12.049, 13.924, 10.478], [0.416, 8.645, 1.576], [5.114, 2.506, 4.346], [1.733, 13.094, 9.81], [11.896, 10.088, 5.674], [10.731, 3.697, 2.541], [12.324, 11.546, 2.525], [7.011, 12.214, 8.471], [10.003, 8.736, 8.782], [5.412, 6.807, 12.843], [4.212, 3.547, 1.241], [6.081, 3.385, 12.249], [6.09, 9.533, 6.043], [14.188, 5.494, 3.559], [6.92, 8.754, 10.076], [1.53, 1.605, 2.837], [1.468, 12.102, 2.221], [13.86, 4.104, 9.726], [4.599, 6.71, 8.016], [12.683, 2.871, 5.973], [1.099, 2.938, 13.323], [11.306, 7.607, 3.28], [4.814, 6.395, 3.917], [2.737, 14.027, 5.179], [9.879, 6.751, 11.949], [3.056, 9.565, 13.602], [7.98, 8.14, 5.939], [7.621, 2.496, 1.288], [1.538, 1.59, 7.959], [3.493, 4.424, 10.104], [4.575, 10.798, 2.893], [10.071, 3.47, 12.761], [14.214, 9.483, 5.185], [10.29, 0.078, 3.416], [2.491, 8.152, 4.835], [9.536, 1.182, 12.762], [13.966, 8.376, 12.196], [8.196, 6.919, 2.707], [0.548, 1.125, 11.875], [1.861, 11.691, 11.673], [13.269, 10.486, 9.347], [6.97, 9.752, 0.01], [1.07, 7.82, 8.665], [8.791, 2.475, 5.176], [7.122, 13.368, 1.465], [8.556, 6.314, 0.414], [10.087, 5.673, 6.237], [10.179, 12.472, 7.619], [3.602, 12.384, 6.58], [10.915, 9.291, 0.089], [6.674, 13.684, 5.201]]}}, "run_times": ["melt and quench on a learned NEP in LAMMPS, and an anneal on PET-MAD-S 1.6, 6 runs (100 atoms): 1,057 to 1,222 s each on 4 vCPUs (AMD EPYC).", "r²SCAN+rVV10 relaxation in VASP, 6 runs (100 atoms): 393 to 1,211 s each on 16 vCPUs (AMD EPYC, Intel Xeon).", "r²SCAN response to a field in VASP, with no result, 3 runs: 79 to 147 s each on 16 vCPUs (AMD EPYC, Intel Xeon).", "r²SCAN+rVV10 elastic constants in VASP, 6 runs (100 atoms): 704 to 1,380 s each on 16 vCPUs (AMD EPYC, Intel Xeon).", "HSE06 levels in VASP, 4 runs (100 atoms): 166 to 777 s each on 16 vCPUs (AMD EPYC).", "r²SCAN optical spectrum in VASP, 4 runs (100 atoms): 443 to 633 s each on 16 vCPUs (AMD EPYC, Intel Xeon).", "r²SCAN response to a field in VASP (100 atoms): 2,219 s on 16 vCPUs (Intel Xeon).", "r²SCAN+rVV10 force constants in VASP (100 atoms): 930 s on 16 vCPUs (Intel Xeon)."]}